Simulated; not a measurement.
{"formula": "LaPd2Sb", "space_group": "R-3m", "property": "relaxed structure and formation energy", "method": {"name": "r²SCAN", "program": "dft", "known_error": "On compounds other than oxides and halides in our tests, it missed measured formation enthalpies by 0.06 eV per atom and volumes by 1.6% on average. Its competing phases and elements may have used any of our builds. Put on one zero, their energies agreed within 0.13 meV per atom in nine of ten, but about one magnetic run in fifty ended in another state."}, "notes": ["A learned potential took the relaxation's first steps, and DFT finished it. No distortion of lower symmetry was looked for, except any that an order of spins or orbitals brings, so the crystal may be unstable against one.", "The values with spin–orbit coupling rest on a further run, with no atom moved. All the others leave it out.", "The hull is built from a list of measured and predicted phases of these elements, in the same method. Most of those were relaxed by a learned potential and then loosely by DFT, which in a few left the potential's cell as it was.", "In our tests the cohesive energies of 22 transition metals missed by 0.4 eV per atom on average, and a compound carries its elements' errors in proportion.", "The states at the Fermi level are averaged over about 0.1 eV.", "The formation energy is relative to double hcp La, fcc Pd (ferromagnetic in r²SCAN, unlike the real metal; the moments lower that metal by about 10 meV per Pd atom) and rhombohedral Sb."], "structure": {"cell": {"a": 4.649, "c": 14.368}, "sites": [["La", "3a", 0, 0, 0], ["Pd", "6c", 0, 0, 0.2096], ["Sb", "3b", 0, 0, 0.5]], "relaxed_in": "r²SCAN", "before_relaxation": {"source": "a calculated one from the Alexandria database", "space_group": "R-3m", "cell": {"a": 4.675, "c": 14.333}, "sites": [["La", "3a", 0, 0, 0], ["Pd", "6c", 0, 0, 0.2121], ["Sb", "3b", 0, 0, 0.5]]}}, "values": {"formation_energy_eV_per_atom": -0.923, "energy_above_hull_meV_per_atom": 106, "cohesive_energy_eV_per_atom": 4.59, "band_gap_eV": 0.0, "states_at_fermi_level_per_eV_per_atom": 0.35, "unenhanced_sommerfeld_coefficient_mJ_per_K2_per_mol_of_atoms": 0.82, "density_g_per_cm3": 8.77, "volume_Å3_per_atom": 22.41, "magnetic_order": "none", "formation_energy_with_spin_orbit_eV_per_atom": -0.917, "band_gap_with_spin_orbit_eV": 0.0, "states_at_fermi_level_with_spin_orbit_per_eV_per_atom": 0.35, "dimensions_of_bonding": 3, "is_polar": false, "nearest_neighbours_Å": {"Pd–Sb": 2.75, "La–Pd": 3.01}, "neighbours": {"La": "8 Pd (2 at 3.01 and 6 at 3.22 Å) and 6 Sb at 3.60 Å", "Pd": "3 Sb at 2.75 Å, 3 Pd at 2.95 Å and 4 La (1 at 3.01 and 3 at 3.22 Å)", "Sb": "6 Pd at 2.75 Å and 6 La at 3.60 Å [distorted icosahedron]"}, "lowest_mixture_of_other_formulas": [{"formula": "LaPd4Sb", "space_group": "Cmmm", "share_of_atoms": 0.5, "formation_energy_eV_per_atom": -0.788, "structure_is_by_analogy": true}, {"formula": "LaPdSb", "space_group": "P6_3/mmc", "share_of_atoms": 0.5, "formation_energy_eV_per_atom": -1.268, "structure_is_from": "the Materials Project"}], "energy_above_that_mixture_meV_per_atom": 106}, "notes_on_the_results": {"notes": ["Another structure of this formula, one built by analogy with a form of PmPd₂Sb, in space group Fm-3m, lies 74 meV per atom above the crystal.", "No lower state came from starting with parallel or opposed spins."]}, "run_times": {"relaxation_and_ground_state": ["The learned potential PET-MAD, first guess at the structure, which DFT may not use (4 atoms): 9 s on 4 vCPUs (Intel Xeon).", "r²SCAN single point, 7 runs: from 5 s (4 atoms, 432 k-points, light settings) to 14 s (8 atoms, 256 k-points, spin-polarised, light settings) on 4 vCPUs (AMD EPYC), summing to 53 s.", "r²SCAN single point, 2 runs (8 atoms, spin-polarised, light settings): 8 s (216 k-points) and 9 s (256 k-points) on 16 vCPUs (AMD EPYC).", "r²SCAN relaxation (4 atoms, 448 k-points, 7 steps): 14 s on 4 vCPUs (AMD EPYC).", "r²SCAN relaxation (4 atoms, 14×14×14 k-mesh, 4 steps): 14 s on 16 vCPUs (AMD EPYC).", "r²SCAN single point with band energies (4 atoms, 675 k-points, bands at 264 k-points): 21 s on 4 vCPUs (AMD EPYC).", "r²SCAN single point with density of states (4 atoms, 1,600 k-points): 15 s on 4 vCPUs (AMD EPYC).", "r²SCAN+SOC single point with density of states (4 atoms, 1,600 k-points): 17 s on 16 vCPUs (AMD EPYC).", "Together these used 20 vCPU-minutes."]}}